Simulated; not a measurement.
{"formula": "SrAgAsO4", "space_group": "Cmcm", "property": "point defect", "of": {"defect": "Cr on As's site"}, "method": {"name": "r²SCAN supercell at one k-point, searched from several starting structures in PBEsol, relaxed in VASP, given its energies by single points in our DFT code, corrected for its size, and set against HSE06's band edges", "program": "VASP 6.6.1 for the supercells' structures, with our DFT code for their energies, our DFT code for the band edges and the permittivity, and pydefect 0.10.1 for the correction", "known_error": "Twenty-nine levels of Ti to Cu, nearly all in tetrahedral semiconductors, were 0.2 eV from measured ones on average, but both in gaps of over 3.5 eV were 0.8 too high; formation energies were 0.5 eV off for Schottky and Frenkel pairs, nearly all in halides, and a like calculation of neutral oxygen vacancies was 0.8 eV off. All those tests but the oxygen vacancies' had VASP's energies for the supercells, and not our DFT code's. The cells weren't relaxed again in our DFT code, which would usually change the energies only slightly. A capture's relaxation and emission peak are more sensitive to that."}, "notes": ["Charges from +1 to −1 were calculated, in a supercell of 84 atoms whose images lie 9.7 Å apart. There, at one mean-value k-point, away from Γ, VASP relaxed 15 defect structures with PBEsol, and then, with r²SCAN, the best at each charge that the defect held. A relaxation stops, often at its first step in the second functional, once it is predicted to gain under 4 meV more in the first or 8 meV in the second, and that gain is counted. One that runs out of steps may have up to 50 meV left. The size correction (after Kumagai and Oba) uses a static permittivity of 7.4 to 13.7 by axis.", "Where Cr has a partly filled d or f shell, its levels are less sure, since r²SCAN misplaces such a shell.", "The remaining notes are on the crystal's structure and ground state.", "r²SCAN puts Cu's and Ag's filled d levels too high, so such a compound's gap is typically 0.8 to 1.5 eV too narrow, and can close."], "caution": "Some of these results are doubtful; see the notes after them.", "structure": {"cell": {"a": 6.1, "b": 9.677, "c": 7.206}, "sites": [["Ag", "4c", 0, 0.3146, 0.25], ["Sr", "4a", 0, 0, 0], ["As", "4c", 0, 0.647, 0.25], ["O", "8f", 0, 0.2521, 0.5593], ["O", "8g", 0.2231, 0.541, 0.25]], "relaxed_in": "r²SCAN", "starting_structure": "a calculated one, made by putting other elements into a structure from the Materials Project or the Crystallography Open Database and relaxing it with the learned potential PET-OMat"}, "values": {"host_band_gap_eV": 3.12, "stable_charges": [1, 0, -1], "transition_levels": [{"charges": "+1/0", "above_valence_band_eV": 1.9, "below_conduction_band_eV": 1.23}, {"charges": "0/-1", "above_valence_band_eV": 2.79, "below_conduction_band_eV": 0.34}], "formation_energy_with_fermi_level_at_valence_band_top_eV": {"+1": -0.85, "0": 1.04, "-1": 3.83}, "formation_energy_with_fermi_level_in_mid_gap_eV": 0.71, "growth_for_these_energies": {"chemical_potentials_from_elements_at_0_K_eV": {"Cr": -5.27, "As": -2.89}, "in_equilibrium_with": ["the phases into which the crystal would decompose, in its place", "elemental Ag", "solid Sr₃(AsO₄)₂ from the Materials Project", "solid Ag₃AsO₄ (structure by analogy)", "solid SrAs₂O₆ from the Materials Project", "solid SrCrO₄ from the Materials Project"]}, "unpaired_electrons": {"+1": 0, "0": 1, "-1": 2}, "capture_of_a_carrier": {"charge_before": 0, "captures": "hole", "zero_phonon_line_eV": 1.9, "relaxation_energy_eV": 0.8, "mean_phonon_energy_meV": 73, "huang_rhys_factor": 11.0, "classical_barrier_to_nonradiative_capture_eV": 0.37, "emission_peak_if_radiative_eV": 1.1, "emission_width_at_300_K_eV": 0.61}}, "ground_state": {"method": "r²SCAN", "program": "our DFT code", "energy_above_hull_meV_per_atom": 37, "magnetic_order": "none"}, "notes_on_the_results": {"notes": ["Aligned by the mean electrostatic potential, HSE06's valence-band top lies 0.83 eV below r²SCAN's, and its conduction-band bottom 0.41 eV above r²SCAN's, whose gap is 1.88 eV with the supercell's settings. Unless it is said below, a deep level stays put while those edges move, so its depth changes by that edge's shift.", "The formation energies and levels are from single points in our DFT code with r²SCAN, at the same k-point, on the structures that VASP relaxed: the perfect cell's and the defect's at charges of +1, 0 and −1. The elements' energies are our DFT code's too, as the chemical potentials are. The structures, the spins, the orbitals that decide which states count and the relaxation that follows a capture are VASP's. So are r²SCAN's own gap and band edges above, and the energy by which the perfect crystal traps a carrier, which therefore compares only roughly with the energies here.", "At a charge of +1, it has 4 O at 1.66 Å, where As had 4 O at 1.69 Å. At a charge of 0, with one unpaired electron and 89% of the atoms' spin on one Cr, it has 4 O at 1.68 to 1.73 Å, where As had 4 O at 1.69 Å. At a charge of −1, with two unpaired electrons and 95% of the atoms' spin on one Cr, it has 4 O at 1.76 to 1.79 Å, where As had 4 O at 1.69 Å.", "By these energies the crystal can't form from O₂ at 1000 K and 1 bar (−1.10 eV for O), so, of the growths that its competing phases allow, the one that needs the least of that gas is taken, whether or not it is the best. These energies put the crystal 37 meV per atom above its competing phases of other formulas, so it is taken as level with them, which narrows the chemical potentials' range or fixes them.", "At a charge of 0 the defect can capture a hole from the valence-band top, which frees 1.90 eV. The atoms then move, by 2.9 amu^½ Å in mass-weighted distance, and give 0.80 eV to phonons, so the emission peaks at 1.10 eV. Of that relaxation, 0.33 eV is the correction for the cell's size, mostly for the ions' polarisation beyond it. The motion and its forces are only those within the cell. By the forces that set off that motion, the phonons' mean energy is 73 meV, and so the Huang–Rhys factor is 11. That makes the band 0.57 eV wide at half its height in the cold, and 0.61 eV at 300 K. The two states' parabolas cross 0.37 eV up, which is the classical barrier to capture without light. Any error in HSE06's gap passes into these energies. Stiff modes rule the phonons' mean energy, so the Huang–Rhys factor is a lower bound. This isn't the light of a transition within Cr's own d or f shells, which wasn't calculated. The hole is taken from its band's edge, though by this method it first traps itself in this crystal, by 0.76 eV, which would lower the zero-phonon line by as much. In our tests in GaN, this method's emission peaks were 0.15 to 0.9 eV too low.", "With the Fermi level less than 0.85 eV above the valence-band top its energy is below zero, so it would form until it had pushed the Fermi level back.", "The level (0/−1) lies inside r²SCAN's own conduction band, and would leave the gap if it moved with that edge to HSE06's. Only the nearest neighbours are listed, so longer bonds may be left out. HSE06 often makes so wide a gap too narrow, by a few tenths of an eV or, in the widest, by over 2 eV, so levels may lie further from one edge or both than is given, and one just inside the true gap may be missed. The edges' error also passes into the formation energies of charged states, and of those with a shallow or localised carrier."]}, "run_times": {"this_property": ["Our DFT code, r²SCAN single point (14 atoms, 48 k-points): 7 s on 4 vCPUs (Intel Xeon).", "Our DFT code, HSE06 single point with band energies (14 atoms, 48 k-points, bands at 3 k-points): 52 s on 16 vCPUs (AMD EPYC).", "Our DFT code, r²SCAN single point with band energies (14 atoms, 90 k-points, bands at 4 k-points): 12 s on 4 vCPUs (Intel Xeon).", "Our DFT code, r²SCAN DFPT Γ-point phonons, permittivity and Born charges with their ground state (14 atoms, 72 k-points, further k-points of its own for the field's response): 6.0 min on 4 vCPUs (AMD EPYC 7R43).", "pydefect, finite-size charge corrections, 15 runs: 2 to 3 s each on 4 vCPUs, summing to 37 s.", "Our DFT code, r²SCAN single point, 4 runs (84 atoms, 1 k-point): from 74 s to 3.0 min (spin-polarised, charged cell) on 4 vCPUs (Intel Xeon), summing to 7.5 min.", "Its runs, timed or not, include those on the perfect crystal, and any on an element, but not those behind its hull of competing phases."]}}